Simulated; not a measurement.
{"formula": "LaMg2InSi", "space_group": "I4mm", "property": "magnetic ground state among collinear orders", "method": {"name": "r²SCAN", "program": "dft", "known_error": "On metals with no moment on V to Ni or in an f shell in our tests, it told rightly whether a magnet has a net moment or is an antiferromagnet in 4 of 7, gave moments to 7 of 18 that have no magnetic order, and made weak magnets' moments several times too large. Its competing phases and elements may have used any of our builds. Put on one zero, their energies agreed within 0.13 meV per atom in nine of ten, but about one magnetic run in fifty ended in another state."}, "notes": ["The moments are spins alone, and a site's is that within a sphere whose radius is about 0.4 of its atom's shortest bond."], "caution": "Some of these results are doubtful; see the notes after them.", "values": {"magnetic_order": "ferromagnetic", "kind_of_order_is_decided_in_this_method": false, "net_moment_μB_per_formula_unit": 0.31, "magnetisation_T": 0.03, "site_moments_μB": {"La": 0.09}, "spin_polarisation_at_fermi_level_percent": -4, "list_of_orders": [{"order": "parallel spins", "energy_meV_per_magnetic_atom": -2.9}, {"order": "no moments", "energy_meV_per_magnetic_atom": 0}]}, "structure": {"cell": {"a": 4.454, "c": 12.101}, "sites": [["La", "2a", 0, 0, 0], ["Mg", "4b", 0, 0.5, 0.2326], ["In", "2a", 0, 0, 0.3819], ["Si", "2a", 0, 0, 0.5987]], "relaxed_in": "r²SCAN", "starting_structure": "a calculated one from the Open Quantum Materials Database"}, "ground_state": {"method": "r²SCAN", "program": "dft", "energy_above_hull_meV_per_atom": 43}, "notes_on_the_results": {"notes": ["By their coarse meshes of k-points, the list's energies can be several meV off.", "The polarisation is averaged over about 0.1 eV, and is negative since it favours the minority spin.", "The magnetic order is undecided, since the lowest states are too close to rank with confidence. One of them has no moments, and the values are for another. DFT often gives a metal weak moments that the real one lacks, so this one's may not be real.", "This is the lowest state found from five collinear starts. The list's distances and energies, per La, are from rougher runs with fewer k-points, on the structure relaxed from parallel spins. With the full k-points, and relaxed only where that promised a gain, the best other state lies 3.1 meV per La higher. Most of the moment lies outside the spheres of the atoms that count as magnetic, so these energies aren't couplings between those atoms' spins."]}}